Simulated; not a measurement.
{"formula": "Ag3AuIn", "space_group": "Pnma", "property": "relaxed structure and formation energy", "method": {"name": "r²SCAN", "program": "dft", "known_error": "On alloys and other crystals with few anions or none in our tests, it missed measured formation enthalpies by 0.05 eV per atom and volumes by 1.5% on average. Its competing phases and elements may have used any of our builds. Put on one zero, their energies agreed within 0.13 meV per atom in nine of ten, but about one magnetic run in fifty ended in another state."}, "notes": ["A learned potential took the relaxation's first steps, and DFT finished it. No distortion of lower symmetry was looked for, except any that an order of spins or orbitals brings, so the crystal may be unstable against one.", "The values with spin–orbit coupling rest on a further run, with no atom moved. All the others leave it out.", "The hull is built from a list of measured and predicted phases of these elements, in the same method. Most of those were relaxed by a learned potential and then loosely by DFT, which in a few left the potential's cell as it was.", "In our tests the cohesive energies of 22 transition metals missed by 0.4 eV per atom on average, and a compound carries its elements' errors in proportion.", "The states at the Fermi level are averaged over about 0.1 eV.", "A label such as Ag1 counts that element's sites, in the structure's order.", "The formation energy is relative to fcc Ag, fcc Au and tetragonal In.", "Our list of phases has no other structure of this formula, so none was compared."], "values": {"formation_energy_eV_per_atom": -0.075, "energy_above_hull_meV_per_atom": 44, "cohesive_energy_eV_per_atom": 2.96, "band_gap_eV": 0.0, "states_at_fermi_level_per_eV_per_atom": 0.32, "unenhanced_sommerfeld_coefficient_mJ_per_K2_per_mol_of_atoms": 0.75, "density_g_per_cm3": 11.54, "volume_Å3_per_atom": 18.28, "magnetic_order": "none", "formation_energy_with_spin_orbit_eV_per_atom": -0.075, "band_gap_with_spin_orbit_eV": 0.0, "states_at_fermi_level_with_spin_orbit_per_eV_per_atom": 0.32, "dimensions_of_bonding": 3, "is_polar": false, "nearest_neighbours_Å": {"Au–In": 2.87, "Ag–Ag": 2.88}, "neighbours": {"Ag1": "6 Ag at 2.88 to 3.01 Å, 3 Au (1 at 2.92 and 2 at 2.95 Å) and 3 In (1 at 2.93, 1 at 2.95 and 1 at 3.18 Å) [anticuboctahedron]", "Ag2": "7 Ag at 2.88 to 3.01 Å, 4 Au (1 at 2.92 and 3 at 2.96 Å) and 1 In at 2.92 Å [anticuboctahedron]", "Ag3": "5 Ag (1 at 2.91, 2 at 2.96 and 2 at 2.97 Å), 3 Au (1 at 2.94, 1 at 2.98 and 1 at 3.00 Å) and 4 In (2 at 2.97 and 2 at 3.00 Å) [anticuboctahedron]", "Au": "2 In at 2.87 Å and 10 Ag at 2.92 to 3.00 Å [anticuboctahedron]", "In": "2 Au at 2.87 Å, 8 Ag at 2.92 to 3.18 Å and 2 In at 3.11 Å [anticuboctahedron]"}, "lowest_mixture_of_other_formulas": [{"formula": "Ag8Au", "space_group": "I4/mmm", "share_of_atoms": 0.54, "formation_energy_eV_per_atom": -0.03, "structure_is_from": "Alexandria"}, {"formula": "AuIn2", "space_group": "Fm-3m", "share_of_atoms": 0.3, "formation_energy_eV_per_atom": -0.312, "structure_is_from": "the Materials Project"}, {"formula": "Ag3Au", "space_group": "Pm-3m", "share_of_atoms": 0.16, "formation_energy_eV_per_atom": -0.059, "structure_is_from": "the Materials Project"}], "energy_above_that_mixture_meV_per_atom": 44}, "structure": {"cell": {"a": 5.14, "b": 4.772, "c": 14.909}, "sites": [["Ag", "4c", 0.162, 0.25, 0.0957], ["Ag", "4c", 0.1709, 0.25, 0.5045], ["Ag", "4c", 0.1829, 0.25, 0.7], ["Au", "4c", 0.1759, 0.25, 0.9], ["In", "4c", 0.1598, 0.25, 0.3089]], "relaxed_in": "r²SCAN", "before_relaxation": {"source": "a calculated one from the Alexandria database", "space_group": "Pnma", "cell": {"a": 5.254, "b": 4.814, "c": 14.89}, "sites": [["Ag", "4c", 0.1597, 0.25, 0.0969], ["Ag", "4c", 0.1671, 0.25, 0.5045], ["Ag", "4c", 0.1796, 0.25, 0.7004], ["Au", "4c", 0.1711, 0.25, 0.9008], ["In", "4c", 0.1558, 0.25, 0.3077]]}}, "notes_on_the_results": {"notes": ["The relaxed crystal is itself among the listed phases, one from Alexandria.", "No lower state came from starting with parallel spins."]}, "run_times": {"relaxation_and_ground_state": ["The learned potential PET-MAD, first guess at the structure, which DFT may not use (20 atoms): 37 s on 4 vCPUs (Intel Xeon).", "r²SCAN single point, 5 runs (20 atoms): from 23 s (100 k-points, light settings) to 69 s (270 k-points) on 4 vCPUs, summing to 3.4 min.", "r²SCAN relaxation (20 atoms, 112 k-points, 5 steps): 4 s on one H100 GPU.", "r²SCAN relaxation (20 atoms, 270 k-points, 4 steps): 63 s on 16 vCPUs (Intel Xeon).", "r²SCAN single point with band energies (20 atoms, 120 k-points, bands at 140 k-points): 74 s on 16 vCPUs (Intel Xeon).", "r²SCAN single point with density of states (20 atoms, 50 k-points, 400-point k-mesh for the density of states): 43 s on 4 vCPUs (Intel Xeon 6975P-C).", "r²SCAN+SOC single point with density of states (20 atoms, 50 k-points, 400-point k-mesh for the density of states): 54 s on 16 vCPUs (AMD EPYC).", "Together these used 70 vCPU-minutes and 4 s of an H100."]}}